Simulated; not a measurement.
{"formula": "CuZnGa6", "space_group": "C2/m", "property": "relaxed structure and formation energy", "method": {"name": "r²SCAN", "program": "dft", "known_error": "On alloys and other crystals with few anions or none in our tests, it missed measured formation enthalpies by 0.05 eV per atom and volumes by 1.5% on average. Its competing phases and elements may have used any of our builds. Put on one zero, their energies agreed within 0.13 meV per atom in nine of ten, but about one magnetic run in fifty ended in another state."}, "notes": ["DFT took every step of the relaxation. No distortion of lower symmetry was looked for, except any that an order of spins or orbitals brings, so the crystal may be unstable against one.", "The hull is built from a list of measured and predicted phases of these elements, in the same method. Most of those were relaxed by a learned potential and then loosely by DFT, which in a few left the potential's cell as it was.", "In our tests the cohesive energies of 22 transition metals missed by 0.4 eV per atom on average, and a compound carries its elements' errors in proportion.", "The states at the Fermi level are averaged over about 0.1 eV.", "A label such as Ga1 counts that element's sites, in the structure's order.", "The formation energy is relative to fcc Cu, hcp Zn and α-Ga.", "Our list of phases has no other structure of this formula, so none was compared."], "caution": "Some of these results are doubtful; see the notes after them.", "structure": {"cell": {"a": 4.465, "b": 11.689, "c": 5.176, "beta": 90.02}, "sites": [["Cu", "2a", 0, 0, 0], ["Zn", "2c", 0, 0, 0.5], ["Ga", "4i", 0.4905, 0, 0.2458], ["Ga", "8j", 0.1235, 0.1967, 0.2459]], "relaxed_in": "r²SCAN", "before_relaxation": {"source": "a calculated one from the Alexandria database", "space_group": "C2/m", "cell": {"a": 6.081, "b": 10.128, "c": 5.302, "beta": 116.46}, "sites": [["Cu", "2a", 0, 0, 0], ["Zn", "2c", 0, 0, 0.5], ["Ga", "4i", 0.4632, 0, 0.2308], ["Ga", "8j", 0.0313, 0.2269, 0.2607]]}}, "values": {"formation_energy_eV_per_atom": 0.034, "energy_above_hull_meV_per_atom": 75, "cohesive_energy_eV_per_atom": 2.77, "band_gap_eV": 0.0, "states_at_fermi_level_per_eV_per_atom": 0.27, "unenhanced_sommerfeld_coefficient_mJ_per_K2_per_mol_of_atoms": 0.64, "density_g_per_cm3": 6.73, "volume_Å3_per_atom": 16.88, "magnetic_order": "none", "dimensions_of_bonding": 3, "is_polar": false, "nearest_neighbours_Å": {"Cu–Ga": 2.53, "Ga–Ga": 2.55, "Zn–Ga": 2.56}, "neighbours": {"Cu": "8 Ga (2 at 2.53, 2 at 2.61 and 4 at 2.68 Å) and 2 Zn at 2.59 Å", "Zn": "8 Ga (2 at 2.56, 2 at 2.63 and 4 at 2.71 Å) and 2 Cu at 2.59 Å", "Ga1": "2 Cu at 2.53 and 2.61 Å, 4 Ga (1 at 2.55, 1 at 2.63 and 2 at 2.82 Å) and 2 Zn at 2.56 and 2.63 Å", "Ga2": "7 Ga at 2.56 to 3.12 Å, 1 Cu at 2.68 Å and 1 Zn at 2.71 Å"}, "lowest_mixture_of_other_formulas": [{"formula": "Ga", "share_of_atoms": 0.621}, {"formula": "CuGa2", "space_group": "Fm-3m", "share_of_atoms": 0.193, "formation_energy_eV_per_atom": -0.099, "structure_is_by_analogy": true}, {"formula": "Cu17Zn35", "space_group": "P1", "share_of_atoms": 0.186, "formation_energy_eV_per_atom": -0.115, "structure_is_from": "the Materials Project"}], "energy_above_that_mixture_meV_per_atom": 75}, "notes_on_the_results": {"notes": ["The crystal's relaxation moved far from the starting structure.", "Started from a learned potential's guess instead, DFT relaxes the crystal into another form, which isn't clearly lower.", "The CuGa₂ in the mixture lies 21 meV per atom below a measured form, which is in space group P4/mmm (COD 1524302).", "No moments survive from a start with parallel spins."]}, "run_times": {"relaxation_and_ground_state": ["The learned potential PET-MAD, first guess at the structure, which DFT may not use (8 atoms): 10 s on 4 vCPUs (AMD EPYC).", "r²SCAN single point, 6 runs (8 atoms): from 12 s (240 k-points, light settings) to 40 s (245 k-points, spin-polarised, light settings) on 4 vCPUs (Intel Xeon), summing to 2.5 min.", "r²SCAN single point, 2 runs (8 atoms): 11 s (640 k-points) and 16 s (768 k-points) on 16 vCPUs (Intel Xeon).", "r²SCAN relaxation, 5 runs (8 atoms): from 22 s (320 k-points, 6 steps) to 1.9 min (640 k-points, 25 steps) on 16 vCPUs (Intel Xeon), summing to 4.0 min.", "r²SCAN relaxation, 3 runs (8 atoms): from 17 s (108 k-points, 4 steps) to 38 s (96 k-points, 9 steps) on 4 vCPUs (Intel Xeon), summing to 91 s.", "r²SCAN single point with band energies (8 atoms, 320 k-points, bands at 428 k-points): 17 s on 16 vCPUs (Intel Xeon).", "Together these used 93 vCPU-minutes."]}}